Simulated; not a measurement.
{"formula": "MgTa3Fe8", "space_group": "P3m1", "property": "electric field gradients and quadrupole couplings", "method": {"name": "r²SCAN", "program": "dft", "known_error": "In our tests on 74 crystals, none a known magnet or with a U, 83 quadrupole couplings lay typically 10% from the measured ones, but small ones can be far off, and in four salts with nearly degenerate d orbitals Fe's Mössbauer splittings were mostly 1.6 to 3 times too large."}, "notes": ["The gradients are for atoms at rest. Vzz is the tensor's principal value of largest size. A coupling is the size of eQVzz/h, for the isotope's tabulated quadrupole moment Q (Stone, IAEA, INDC(NDS)-0833, 2021). A site's number counts its element's sites in the structure's order.", "Spin–orbit coupling is left out, which can move the gradients at and beside Ta. In our tests it moved some heavy elements' by next to nothing, and Bi's in Bi₂Se₃ by over half.", "The gradients are those of the magnetic state, whose order, uneven filling of the orbitals or slight distortion can give a site a gradient or an asymmetry that the structure's symmetry forbids. Where it makes a site's atoms differ, the largest is given. An NQR line leaves out the hyperfine field of that order, which would split it.", "The remaining notes are on the crystal's structure and ground state.", "r²SCAN puts the magnetic metals Cr, Fe and Co too low in energy beside many of their compounds, so one that has been made can seem unstable, most of all where that element is among its competing phases.", "The magnetic orders were compared without spin–orbit coupling, which is strong on Ta, and can change which is lowest.", "r²SCAN can give a metal moments that are too large, or that the real one lacks, and can choose the wrong order."], "structure": {"cell": {"a": 4.852, "c": 7.904}, "sites": [["Mg", "1a", 0, 0, 0], ["Ta", "1a", 0, 0, 0.3749], ["Ta", "1b", "1/3", "2/3", 0.499], ["Ta", "1b", "1/3", "2/3", 0.8784], ["Fe", "1c", "2/3", "1/3", 0.4385], ["Fe", "1c", "2/3", "1/3", 0.9388], ["Fe", "3d", 0.4987, 0.5013, 0.1897], ["Fe", "3d", 0.8359, 0.1641, 0.6863]], "relaxed_in": "r²SCAN", "starting_structure": "a calculated one, made by putting other elements into a structure from the Materials Project or the Crystallography Open Database and relaxing it with the learned potential PET-OMat"}, "values": {"sites": {"Mg": {"Vzz_1e21_V_per_m2": 0.06, "asymmetry": 0.0, "Vzz_axis": "along c (towards a neighbouring Ta)", "isotope": "25Mg", "quadrupole_coupling_size_MHz": 0.289, "highest_NQR_line_MHz": 0.087}, "Ta1": {"Vzz_1e21_V_per_m2": 5.7, "asymmetry": 0.0, "isotope": "181Ta", "quadrupole_coupling_size_MHz": 437, "highest_NQR_line_MHz": 93.6}, "Ta2": {"Vzz_1e21_V_per_m2": -1.93, "asymmetry": 0.0, "isotope": "181Ta", "quadrupole_coupling_size_MHz": 148, "highest_NQR_line_MHz": 31.7}, "Ta3": {"Vzz_1e21_V_per_m2": -7.01, "asymmetry": 0.0, "isotope": "181Ta", "quadrupole_coupling_size_MHz": 537, "highest_NQR_line_MHz": 115}, "Fe1": {"Vzz_1e21_V_per_m2": -6.04, "asymmetry": 0.0}, "Fe2": {"Vzz_1e21_V_per_m2": -7.47, "asymmetry": 0.0}, "Fe3": {"Vzz_1e21_V_per_m2": -5.44, "asymmetry": 0.53}, "Fe4": {"Vzz_1e21_V_per_m2": -4.78, "asymmetry": 0.0}}}, "ground_state": {"method": "r²SCAN", "program": "dft", "energy_above_hull_meV_per_atom": 41, "magnetic_order": "ferrimagnetic"}, "notes_on_the_results": {"notes": ["At Ta1, Ta2, Ta3, Fe1, Fe2, Fe3 and Fe4, a coarser mesh of k-points may change the gradient by up to a quarter, or by 0.04 × 10²¹ V/m² where it is small."]}, "run_times": {"this_property": ["r²SCAN single point with electric field gradients, 2 runs (12 atoms, spin-polarised): 54 s (700 k-points) and 77 s (1,352 k-points) on 16 vCPUs (AMD EPYC)."]}}